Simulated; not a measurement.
{"formula": "Y6TaO12", "space_group": "R-3", "property": "dielectric response", "method": {"name": "r²SCAN finite displacements for the vibrations and the Born charges, by forces and Berry phases, and PBEsol perturbation theory for the electronic permittivity, at 0 K, in its magnetic order and averaged over that order's domains", "program": "dft", "known_error": "In our tests on magnetic insulators, nearly all with a U, PBEsol's electronic permittivity on its own structures was typically 17% above the measured one (17 crystals, whose mean errors ran from 5 to 40%), and in CrN, where it stood in as it does here, both permittivities were about 35% above those of one measured film."}, "notes": ["The indices and the reflectance, at normal incidence, hold well below the gap and above the vibrations, and the polarisability is by Clausius and Mossotti's relation. A single permittivity is a mean over directions, and the single index and the reflectance follow from the mean electronic permittivity. The principal indices are listed lowest first, and the birefringence is their spread.", "Tensors have x along a and y in the plane of a and b, and a Born tensor is that of the atom at its site's listed position, with a row for each direction of the field. An element's sites are numbered in the structure's order.", "The listed frequencies are harmonic, at Γ and transverse, with each degenerate set given once. Stability away from Γ wasn't calculated.", "The values leave out spin–orbit coupling.", "The remaining notes are on the crystal's structure and ground state.", "Where the moments lie on non-metals, the gap in r²SCAN can be far narrower than a hybrid functional's.", "r²SCAN can choose the wrong magnetic order, or give one to a crystal that really has none."], "caution": "Some of these results are doubtful; see the notes after them.", "values": {"static_permittivity": 21.2, "electronic_permittivity": 8.35, "ionic_permittivity": 12.8, "refractive_index": 2.89, "principal_refractive_indices": [2.591, 3.027, 3.027], "birefringence": 0.436, "reflectance_below_the_gap": 0.236, "electronic_polarisability_Å3_per_formula_unit": 43.6, "static_permittivity_tensor": [[23.1, 0, 0], [0, 23.1, 0], [0, 0, 17.4]], "electronic_permittivity_tensor": [[9.16, 0, 0], [0, 9.16, 0], [0, 0, 6.71]], "born_charges_e": [{"site": "Y", "mean": 3.78, "tensor": [[4.44, 0.09, -0.74], [0.17, 3.14, -0.59], [-0.05, 0.01, 3.78]]}, {"site": "Ta", "mean": 6.5, "tensor": [[7.18, -0.25, 0], [0.25, 7.18, 0], [0, 0, 5.13]]}, {"site": "O1", "mean": -2.3, "tensor": [[-2.72, 0.14, -0.5], [0.18, -2.12, -0.06], [-0.22, -0.13, -2.07]]}, {"site": "O2", "mean": -2.56, "tensor": [[-2.12, 0.6, -0.09], [0.39, -3.01, 0.76], [-0.29, 0.9, -2.56]]}], "infrared_active_frequencies_cm-1": [131, 138, 167, 176, 197, 233, 259, 280, 317, 323, 344, 371, 386, 394, 460, 501, 540, 565], "permittivity_that_each_adds": [0.05, 0.4, 0.0, 0.64, 2.3, 0.13, 0.19, 1.95, 3.86, 0.79, 1.03, 0.43, 0.02, 0.63, 0.11, 0.04, 0.09, 0.2], "other_optical_frequencies_cm-1": [130, 155, 165, 187, 213, 235, 279, 294, 336, 352, 378, 402, 437, 438, 486, 537, 620, 766], "highest_polar_longitudinal_frequency_cm-1": 584}, "structure": {"cell": {"a": 9.79, "c": 9.299}, "sites": [["Y", "18f", 0.0513, 0.2607, 0.6499], ["Ta", "3a", 0, 0, 0], ["O", "18f", 0.04, 0.2255, 0.3996], ["O", "18f", 0.0403, 0.1919, 0.8891]], "relaxed_in": "r²SCAN", "starting_structure": "a calculated one from the Alexandria database"}, "ground_state": {"method": "r²SCAN", "program": "dft", "energy_above_hull_meV_per_atom": 20, "magnetic_order": "antiferromagnetic"}, "notes_on_the_results": {"notes": ["Perturbation theory here doesn't take r²SCAN with spin, so the electronic permittivity is PBEsol's, on the same structure. HSE06 gave no electronic permittivity. The response to a field didn't converge with the k-points of our usual mesh, and no finer one was run. So PBEsol stood in for HSE06. In our tests PBEsol+U's value was 8 to 34% above HSE06's in seven magnets, and 81% in one with a narrow gap, so it doesn't compare well with another crystal's in HSE06.", "Of the 12.8 that the ions add to the mean permittivity, 3.86 comes from the vibration at 317 cm⁻¹ (kinetic energy 75% O, 13% Y and 12% Ta), 2.30 from that at 197 cm⁻¹ (68% Y and 32% O) and 1.95 from that at 280 cm⁻¹ (79% O and 21% Y). The lowest vibration that adds 0.1 or more is at 138 cm⁻¹ (55% Y and 38% Ta), and adds 0.40. The polar vibrations' mean frequency, weighted by what each adds and taken over inverse squares, is 256 cm⁻¹.", "The lowest optical vibration's kinetic energy is 92% Y, and the highest one's 100% O.", "With so narrow a gap the electronic permittivity can be far off.", "The structure's symmetry forbids piezoelectricity.", "A comparison in PBEsol, on the crystal relaxed again, gave no result. In PBEsol the crystal has no gap, so it screens a steady field completely. That relaxation, and any run in PBEsol with phonons or Berry phases, count in this record's times, but not in its values.", "The remaining notes are on the crystal's structure and ground state.", "In its magnetic order, a distortion strains the crystal by up to 2.1% and shifts atoms by up to 0.08 Å, which is averaged out in the structure that is given."]}, "run_times": {"this_property": ["r²SCAN finite-difference Γ-point phonons with their ground state (38 atoms, 100 k-points, spin-polarised): 2.5 h on 16 vCPUs (AMD EPYC).", "r²SCAN single point with Berry-phase polarisation, 58 runs (38 atoms, 108 k-points, spin-polarised): 7.1 to 20 min each on 16 vCPUs, summing to 9.0 h.", "HSE06 single point (38 atoms, 18 k-points, spin-polarised): 16 min on 16 vCPUs (AMD EPYC).", "HSE06 DFPT permittivity and Born charges with their ground state (38 atoms, 18 k-points, spin-polarised): 59 min on 32 vCPUs (AMD EPYC).", "PBEsol single point, 3 runs (38 atoms, spin-polarised): from 30 s (24 k-points) to 80 s (196 k-points) on 16 vCPUs, summing to 2.5 min.", "PBEsol single point with band energies, 4 runs (38 atoms, spin-polarised): from 46 s (100 k-points, bands at 15 k-points) to 9.1 min (196 k-points, bands at 246 k-points) on 16 vCPUs, summing to 14 min.", "PBEsol DFPT permittivity and Born charges with their ground state (38 atoms, 100 k-points, 400-point k-mesh for the field's response in a reduced basis, spin-polarised): 24 min on 32 vCPUs (Intel Xeon).", "PBEsol relaxation, 3 runs (38 atoms, spin-polarised): from 97 s (100 k-points, 2 steps) to 3.7 min (40 k-points, 11 steps) on 16 vCPUs (Intel Xeon), summing to 8.7 min.", "Together these used 238 vCPU-hours."]}}